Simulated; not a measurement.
{"formula": "Sc3Sb2Te", "space_group": "Immm", "property": "barrier to an atom's migration", "of": {"atom": "Sc", "mechanism": "vacancy", "path": "the easiest that leads in all three directions"}, "method": {"name": "r²SCAN+rVV10 in a supercell, on paths from nudged elastic bands in the learned potential PET-MAD", "program": "The DFT code, with UPET 0.3.1 and ASE 3.30 for the paths", "known_error": ""}, "notes": ["The barrier is the least energy, above the lowest form of one isolated vacancy, at which the hops that were found join into one network in three directions. The energy to make the vacancy, its binding to other defects, and zero-point motion are left out.", "The supercell has 48 atoms and repeats every 10.1 Å, with the crystal's lattice held. The vacancy is neutral, since the crystal is a metal.", "The potential's own figures and the size corrections come from structures that the learned potential PET-MAD relaxed and DFT didn't. The potential was trained on r²SCAN.", "Each energy has its own size correction, for the strain between the defect and its periodic copies, which the potential finds in a cell of 288 atoms.", "The limiting hop is that of DFT's path, and needn't be the one that sets the potential's own barrier.", "An element's sites are numbered in the order in which the structure lists them.", "The search follows a limited number of forms and hops, and can miss a lower path.", "Fixed settings of the search for hops, unless a run says otherwise: BFGS relaxes the defect's forms to 0.015 eV/Å or for 150 steps, whichever comes first. Each hop is first relaxed halfway along, in up to 5 of the roomiest ways past the atoms in between. Only hops that may bear on a barrier, and a few more, get a band, by one of those ways. Another way gets one only if its middle lies below that band's top, so a lower way can be missed. A band starts with 5 to 9 images between its ends, and has springs of 1 eV/Å² and the improved tangent. FIRE moves it to 0.3 eV/Å or for 25 steps, and then, with its top image climbing and looser limits for the others, to 0.04 eV/Å or for 80 steps. A band that passes a resting place is split there. A top image that hasn't settled is then moved on its own, by BFGS. A hop is given up if its ends relax to other places, if over 0.12 eV/Å is left on its top image, or if an atom jumps over 2.2 Å between images. In a larger cell BFGS relaxes each form and saddle to 0.01 eV/Å or for 110 steps, with a saddle kept from moving along its unstable mode, or along its band if none is found. It counts as lost there if its fastest atom's distance to one of its 4 nearest neighbours changes by over 0.3 Å. Any band still running 120 minutes into the search is stopped, and so is any relaxation at 180 minutes.", "Fixed settings of the denser bands in PET-MAD: up to 12 hops that still have no saddle, and may decide the easiest path or the barrier that was asked for, get such bands from two starts, and keep the lower. Those have 7 to 35 images between their ends, whatever number the run has set, and springs of 5 eV/Å². FIRE moves them whole for up to 250 steps, and only then do their top images climb, by BFGS. They are given up 220 minutes into the search, and in this potential the search's other two limits on time are 180 minutes longer than usual.", "Fixed settings of DFT's correction of a hop: it takes up to 10 quasi-Newton steps, which start from the potential's force constants and move no atom over 0.2 Å. They end once the next is predicted to change the energy by under 0.02 eV, or 0.06 after the last that is allowed, and that change is added. A saddle whose first forces reach 0.15 eV/Å (rms) is also tested by a step off it, if any step is left.", "The values leave out spin–orbit coupling."], "caution": "Some of these results are doubtful; see the notes after them.", "values": {"barrier_in_all_three_directions_eV": 2.17, "hops_calculated_in_DFT": [{"between": "Sc2 and Sc2", "length_Å": 4.06, "saddle_above_the_lowest_form_eV": 2.04}, {"between": "Sc2 and Sc1", "length_Å": 4.07, "direction": "along c", "saddle_above_the_lowest_form_eV": 2.17}, {"between": "Sc2 and Sc2", "length_Å": 4.31, "direction": "along c", "saddle_above_the_lowest_form_eV": 2.23}, {"between": "Sc2 and Sc1", "length_Å": 4.18, "saddle_above_the_lowest_form_eV": 2.24}], "energy_above_the_lowest_form_eV": {"Sc2": 0.0, "Sc1": 0.01}, "neighbours_of_the_moving_atom": {"at_the_limiting_saddle": "2 Sb at 2.62 Å and 2 Te at 3.36 Å", "nearest_other_atom_there": "Sb at 3.45 Å", "nearest_Sb_there_had_they_not_moved": "2.07 Å", "nearest_Sb_when_it_is_on_its_lattice_site": "4 at 2.92 Å"}, "size_correction_in_the_barrier_eV": -0.25, "by_the_learned_potential_alone": {"barrier_in_all_three_directions_eV": 1.98, "energies_along_the_limiting_hop_without_size_correction_eV": [0.02, 0.39, 1.23, 1.99, 2.27, 1.89, 1.16, 0.36, 0.0], "limiting_hop_bows_by_Å": 0.0}}, "structure": {"cell": {"a": 4.144, "b": 5.854, "c": 12.445}, "sites": [["Sc", "2a", 0, 0, 0], ["Sc", "4i", 0, 0, 0.3267], ["Sb", "4j", 0.5, 0, 0.1648], ["Te", "2d", 0.5, 0, 0.5]], "relaxed_in": "r²SCAN+rVV10", "starting_structure": "a calculated one from the Alexandria database"}, "ground_state": {"method": "r²SCAN+rVV10", "program": "dft", "energy_above_hull_meV_per_atom": 14, "magnetic_order": "none"}, "notes_on_the_results": {"notes": ["As the potential relaxes it, without DFT, the vacancy is lowest at Sc1. It is 0.04 eV higher at Sc2.", "The potential's figures are counted from its own lowest form, which it puts 0.04 eV below the one that is lowest in r²SCAN+rVV10.", "On the potential's vacancy and saddle, r²SCAN+rVV10 found forces of 0.07 eV/Å (rms). Relaxing them in r²SCAN+rVV10 moved atoms by up to 0.06 Å. That took 1 step for the vacancy and 1 step for the saddle.", "Of 9 candidate hops, the potential has a finished band for 6. The search dropped 3 of the 9 beforehand, for lying over about 5 eV halfway or for sliding to another resting place. With no correction for the cell's size, it has the limiting hop's top at 2.27 eV. The lowest hops that this calculation left to the potential are one from Sc2 to Sc2, of 4.14 Å along a, with its top at 2.17 eV; one from Sc1 to Sc1, of 4.14 Å along a, at 2.59 eV.", "The easiest path, which crosses the crystal along a, takes 1.88 eV, by a calculation that rests partly on structures which only the potential relaxed.", "In the supercell the potential has 2.17 eV for the saddle that limits its own easiest path, and on the same structures, with no atom moved, a second potential, PET-OMat, has 2.03 eV.", "The remaining notes are on the crystal's structure and ground state.", "The crystal lies 14 meV per atom above another structure of this formula, one built by analogy with a form of Sc₃P₂Te, in space group P6_3/mmc."]}, "run_times": {"this_property": ["The learned potential PET-MAD, relaxations and nudged elastic bands for a vacancy's hops, then single points of the smaller cell in PET-OMat (47 atoms, at least 6 paths, minima and saddles relaxed again with 287 atoms): 2.1 min on 16 vCPUs (AMD EPYC).", "The learned potential PET-MAD, finite-difference Hessian to precondition DFT's steps, 6 runs (47 atoms): 24 to 41 s each on 4 vCPUs (AMD EPYC), summing to 3.4 min.", "r²SCAN+rVV10 single point, 12 runs (47 atoms, 48 k-points): 35 s to 2.0 min each on 16 vCPUs (AMD EPYC), summing to 14 min.", "Together these used 4.6 vCPU-hours."]}}